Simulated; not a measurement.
{"formula": "Mn3NiAs2", "space_group": "Pmc2_1", "property": "relaxed structure and formation energy", "method": {"name": "r²SCAN", "program": "dft", "known_error": "On magnetic metals in our tests, it missed measured formation enthalpies by 0.08 eV per atom and volumes by 2% on average. Its competing phases and elements may have used any of our builds. Put on one zero, their energies agreed within 0.13 meV per atom in nine of ten, but about one magnetic run in fifty ended in another state."}, "notes": ["A learned potential took the relaxation's first steps, and DFT finished it. No distortion of lower symmetry was looked for, except any that an order of spins or orbitals brings, so the crystal may be unstable against one.", "The hull is built from a list of measured and predicted phases of these elements, in the same method. Most of those were relaxed by a learned potential and then loosely by DFT, which in a few left the potential's cell as it was.", "In our tests the cohesive energies of 22 transition metals missed by 0.4 eV per atom on average, and a compound carries its elements' errors in proportion.", "The states at the Fermi level are averaged over about 0.1 eV.", "A label such as Mn1 counts that element's sites, in the structure's order.", "Our list of phases has no other structure of this formula, so none was compared.", "r²SCAN can give a metal moments that are too large, or that the real one lacks, and can choose the wrong order.", "r²SCAN's large moments on Mn made several metals' volumes over 5% too large in our tests."], "structure": {"cell": {"a": 3.789, "b": 7.156, "c": 6.594}, "sites": [["Mn", "2a", 0, 0.0641, 0], ["Mn", "2a", 0, 0.3155, 0.4123], ["Mn", "2b", 0.5, 0.426, 0.0775], ["Ni", "2b", 0.5, 0.1895, 0.6485], ["As", "2a", 0, 0.3626, 0.7928], ["As", "2b", 0.5, 0.12, 0.2815]], "relaxed_in": "r²SCAN", "before_relaxation": {"source": "a guess, made by putting other elements into another crystal's structure, and relaxing or resizing it with learned potentials", "space_group": "Pmc2_1", "cell": {"a": 3.772, "b": 7.336, "c": 6.353}, "sites": [["Mn", "2a", 0, 0.0817, 0], ["Mn", "2a", 0, 0.3082, 0.3851], ["Mn", "2b", 0.5, 0.417, 0.0602], ["Ni", "2b", 0.5, 0.192, 0.6587], ["As", "2a", 0, 0.3732, 0.7667], ["As", "2b", 0.5, 0.1071, 0.2889]]}}, "values": {"formation_energy_eV_per_atom": -0.392, "energy_above_hull_meV_per_atom": 21, "cohesive_energy_eV_per_atom": 3.74, "band_gap_eV": 0.0, "states_at_fermi_level_per_eV_per_atom": 0.23, "unenhanced_sommerfeld_coefficient_mJ_per_K2_per_mol_of_atoms": 0.54, "density_g_per_cm3": 6.94, "volume_Å3_per_atom": 14.9, "magnetic_order": "antiferromagnetic", "kind_of_order_is_decided_in_this_method": true, "net_moment_μB_per_formula_unit": 0.0, "dimensions_of_bonding": 3, "is_polar": true, "nearest_neighbours_Å": {"Ni–As": 2.38, "Mn–As": 2.43}, "neighbours": {"Mn1": "5 As (1 at 2.54, 2 at 2.68 and 2 at 2.72 Å), 4 Mn (1 at 2.78, 2 at 3.25 and 1 at 3.26 Å) and 4 Ni (2 at 2.80 and 2 at 3.13 Å)", "Mn2": "4 As (1 at 2.43, 2 at 2.51 and 1 at 2.53 Å), 2 Ni at 2.61 Å and 5 Mn (1 at 2.78, 2 at 2.86 and 2 at 3.01 Å) [MnAs₄ tetrahedron, angles 98 to 115°]", "Mn3": "5 As (1 at 2.57, 2 at 2.70 and 2 at 2.81 Å), 1 Ni at 2.79 Å and 6 Mn (2 at 2.86, 2 at 3.01 and 2 at 3.25 Å)", "Ni": "4 As (1 at 2.38, 2 at 2.46 and 1 at 2.47 Å) and 7 Mn at 2.61 to 3.13 Å [NiAs₄ tetrahedron, angles 100 to 119°]", "As1": "7 Mn at 2.43 to 2.81 Å and 2 Ni at 2.46 Å", "As2": "2 Ni at 2.38 and 2.47 Å and 7 Mn at 2.51 to 2.72 Å"}, "shortest_distances_of_other_pairs_Å": {"Ni–Ni": 3.79}, "lowest_mixture_of_other_formulas": [{"formula": "Mn3As2", "space_group": "Ibam", "share_of_atoms": 0.5, "formation_energy_eV_per_atom": -0.43, "structure_is_from": "our own calculations"}, {"formula": "Mn4Ni3As4", "space_group": "P-43m", "share_of_atoms": 0.367, "formation_energy_eV_per_atom": -0.432, "structure_is_from": "our own calculations"}, {"formula": "MnNi", "space_group": "Pm-3m", "share_of_atoms": 0.133, "formation_energy_eV_per_atom": -0.292, "structure_is_from": "the Materials Project"}], "energy_above_that_mixture_meV_per_atom": 21}, "notes_on_the_results": {"notes": ["Through its 5 As, Mn1 shares edges with 8 Mn and 4 Ni, and corners with 14 Mn (Mn–As–Mn 115 to 149°) and 2 Ni. Through its 4 As, Mn2 shares edges with 6 Mn and 2 Ni, and corners with 12 Mn (Mn–As–Mn 98 to 149°) and 4 Ni. Through its 5 As, Mn3 shares edges with 10 Mn and 2 Ni, and corners with 10 Mn (Mn–As–Mn 134 to 137°) and 6 Ni. Through its 4 As, Ni shares edges with 8 Mn, and corners with 12 Mn and 4 Ni (Ni–As–Ni 101 to 123°).", "The formation energy is relative to antiferromagnetic δ-Mn (lower in r²SCAN than its usual form), ferromagnetic fcc Ni and black As (not its usual form).", "It has no gap, as the valence and conduction bands overlap, by at least 0.54 eV."]}, "run_times": {"relaxation_and_ground_state": ["The learned potential PET-OMat, first guess at the structure, which DFT may not use (12 atoms): 8 s on 4 vCPUs (Intel Xeon).", "r²SCAN single point (12 atoms, 60 k-points, spin-polarised): 12 s on 4 vCPUs (AMD EPYC).", "r²SCAN single point, 62 runs (spin-polarised): from 8 s (12 atoms, 270 k-points, light settings) to 63 s (24 atoms, 140 k-points, light settings) on 16 vCPUs, summing to 27 min.", "r²SCAN relaxation, 4 runs (spin-polarised): from 20 s (12 atoms, 224 k-points, 7 steps) to 69 s (24 atoms, 112 k-points, 8 steps) on 16 vCPUs, summing to 3.0 min.", "r²SCAN single point with band energies, 3 runs (24 atoms, 264 k-points, spin-polarised): from 73 s (bands at 20 k-points) to 2.3 min (bands at 144 k-points) on 16 vCPUs, summing to 5.3 min.", "Together these used 9.5 vCPU-hours."]}}